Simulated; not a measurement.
{"formula": "CdZnO2", "space_group": "Pc", "property": "refractive index and optical absorption", "method": {"name": "r²SCAN by independent particles, moved to HSE06's gap, without excitons, local fields, phonons or spin–orbit coupling", "program": "dft", "known_error": "In our tests on 54 crystals with direct gaps over 1.2 eV, it missed the refractive index measured below the gap by 3% on average, while Abbe numbers were about a quarter too high, and absorption near the edge was often only half the measured."}, "notes": ["The onsets share the error of HSE06's gap. In our tests on 31 oxides and halides of Zn, Cd, Ga, In, Ge, Sn or Sb, HSE06's gap was nearly always narrower than the measured one, by 0.55 eV on average.", "The remaining notes are on the crystal's structure and ground state.", "The gap of an oxide of Zn, Cd, In or tetravalent Sn in r²SCAN is often half the real one."], "caution": "Some of these results are doubtful; see the notes after them.", "values": {"refractive_index_at_long_wavelengths": 2.2, "electronic_permittivity": 4.84, "refractive_index_at_589_nm": 2.35, "refractive_index_at_589_nm_by_polarisation": {"at 17° from a": 2.24, "along b": 2.35, "at 18° from c": 2.46}, "birefringence_at_long_wavelengths": 0.017, "birefringence_at_589_nm": 0.223, "abbe_number": null, "onset_of_direct_absorption_at_1_per_μm_eV": 1.51, "onset_above_band_gap_eV": 0.13, "onset_of_direct_absorption_at_10_per_μm_eV": 2.73, "direct_absorption_at_589_nm_per_μm": 6.6, "efficiency_of_an_ideal_solar_cell_0.5_μm_thick_by_direct_absorption_percent": 29.3}, "structure": {"cell": {"a": 5.334, "b": 3.115, "c": 6.065, "beta": 90.96}, "sites": [["Cd", "2a", 0, 0.0011, 0], ["Zn", "2a", 0.4895, 0.3373, 0.2784], ["O", "2a", 0.1266, 0.4772, 0.2512], ["O", "2a", 0.5916, 0.1712, 0.9714]], "relaxed_in": "r²SCAN", "starting_structure": "a calculated one from the Alexandria database"}, "ground_state": {"method": "r²SCAN", "program": "dft", "energy_above_hull_meV_per_atom": 102, "magnetic_order": "none"}, "notes_on_the_results": {"notes": ["Every transition is moved up by 0.87 eV, which makes the least direct gap 1.39 eV, as in HSE06. That is also its band gap, to within 0.02 eV.", "The transition across r²SCAN's least direct gap, at Γ, is weak: its Kane energy 2|p|²/m is 0.40 eV, as a mean over polarisations. The first transition at that point whose mean Kane energy is 1 eV or more lies 0.14 eV higher.", "Some polarisation reaches 1 per μm at 1.41 eV, and at 1.88 eV all of them do, a spread of 0.47 eV. The first polarisation lies at 13° from a and the last at 15° from c, 89° apart.", "Light of 589 nm lies above the direct gap, so the index there is the real part of a complex one, which we haven't tested and which can change fast with the wavelength. The mean index doesn't rise from 656 nm to 486, where it is 2.40 and 2.26, so it has no Abbe number.", "Sunlight (AM1.5G) offers 33.7 mA/cm² above the band gap of 1.38 eV, of which a film 500 nm thick on a mirror, with no reflection at its front, absorbs 29.5. With only the radiative loss of a perfect absorber with that gap, a film's efficiency would be 29.3%. That is as uncertain as the absorption near the edge.", "The shift exceeds the gap that it corrects, so the strength of the absorption near the edge is uncertain.", "The remaining notes are on the crystal's structure and ground state.", "Another structure of this formula, one from Alexandria in space group Pna2_1, lies 61 meV per atom below the crystal."]}, "run_times": {"this_property": ["HSE06 single point with band energies (8 atoms, 180 k-points, bands at 4 k-points): 23 s on 16 vCPUs (AMD EPYC).", "r²SCAN single point with independent-particle optics (8 atoms, 320 k-points, 160-point k-mesh for the optics, 68 bands, k·p interpolation between the k-points): 55 s on 4 vCPUs (Intel Xeon).", "r²SCAN single point with independent-particle optics (8 atoms, 320 k-points, 1 k-point for the optics, 11 empty bands): 37 s on 4 vCPUs (Intel Xeon).", "Together these used 12 vCPU-minutes."]}}